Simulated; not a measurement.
{"film": "Rh", "face": "Rh(111)", "precursor": "Rh(EtCp)(cod)", "co_reactants": ["O2"], "abbreviations": {"EtCpH": "1-ethylcyclopentadiene, C7H10", "EtCp": "ethylcyclopentadienyl, C7H9", "cod": "1,5-cyclooctadiene, C8H12"}, "about": "A calculated cycle of thermal atomic layer deposition (ALD), in growth on one face of the film itself, so it says nothing of nucleation on another material. Its values are calculated, and use a measurement only where they say so. The precursor and the process may never have been tried, and volatility wasn't calculated. * marks an adsorbed species, (g) a gas and (s) a solid. Formulas show which atoms are joined, and no multiple bonds.", "caveat": "In rev-vdW-DF2's tests of this slab with Cl, CO and an adatom, a finer k-mesh than the energies' moved an energy of adsorption by up to 0.01 eV (0.6%), a wider cell (where the site was the same) by 0.04 eV (2.1%), and more held layers by 0.06 eV (3.0%), where the percentages are of those energies' mean size. The clean slab has no moment in rev-vdW-DF2, but r²SCAN+rVV10 has a magnetic state that is 3 meV an atom lower, which isn't used.", "series": ["Thermal ALD on Rh(111) with O2, in which the metal's precursor changes", "Thermal ALD on Rh(111) from Rh(EtCp)(cod), in which the co-reactant changes", "Thermal ALD from Rh(EtCp)(cod) and O2, in which the film or its face changes"], "conditions": "Rh(EtCp)(cod) at 10 Pa for 2 s, then O2 at 100 Pa for 10 s, each followed by 5 s in vacuum.", "method": {"slab": "The slab was cut from the crystal at rev-vdW-DF2's lattice (a = 3.811 Å), and is 6.6 Å thick, with its lowest 50% of atoms held.", "dft": "Plane-wave PAW DFT in our DFT code. Each adsorbed fragment and each step was calculated alone on a slab about 11 to 14 Å wide. Learned potentials proposed poses and paths, and rev-vdW-DF2 gave the structures and the adsorbates' harmonic vibrations. r²SCAN+rVV10, optB88-vdW and RPBE are single points on those. optB88-vdW is close kin to rev-vdW-DF2, so their agreement shows little. RPBE has no dispersion, and can leave a molecule unbound on those structures, which acts as a false barrier to its landing, so its kinetics means little for bulky precursors.", "network": "The steps were listed by rule: the loss of each ligand, the scissions of small fragments, chosen transfers of H and of ligands, and the ways to volatile products. A step outside that list may be faster. A metal complex or silane that any of our cycles doses is taken only in the pose in which it lands, even where a step makes it on the face. Some have a form that is lower by 0.2 to about 2 eV, so such a step can be far too slow. A larger ligand breaks down only by the one or two routes that a rough search with the learned potential PET-MAD found easiest, and takes H in one order. That choice matters: for one Ru precursor, adding other cycles' carbon fragments cut the growth 7 to 600 times, and the precursor's own deposition thousands of times.", "rates": "Harmonic transition-state theory, on the adsorbates' own modes less a saddle's lowest, with those under 50 cm⁻¹ raised to that, and ideal gases with their full entropy. There's no tunnelling, and equivalent paths count once. Diffusion and a molecule's landing in its adsorbed state are assumed to have no barrier. An atom joins or leaves a solid, with no barrier, as a bare adatom. On a flat face a lone one usually lies well above the solid, so the last ligand may leave more easily at a real step or island. A metal atom can also do so with one of the face's O, as at a kink, and in a further run with one halogen. Either can give etching, which may or may not be real. Where DFT's layers of a compound film's own elements, or of Al or Zn, gather into islands, atoms also pass straight between those and the solids, which can speed etching as well as growth, though a step's values are a lone adatom's. Other atoms first have to leave theirs.", "simulation": "Our own mean-field rate equations, with 15 sites a nm² and nothing fitted to measurements, ran from the clean face for up to 100 cycles. Residues can go on building up for thousands, so even a growth that isn't marked as still changing may later fall, or stop. By-products never return, one with a metal, Si or B but no C or H leaves no faster than its vapour pressure in that functional allows (where it isn't also a reactant, and the calculated solids and 100 Pa of O2 can make it up; RPBE's is often many powers of ten above the others', and can give false etching), and the face keeps its structure. In a cycle, residues stay on top and block the face, and a solid that their chemical potentials favour is only noted. The precursor was also run by itself, on the steps that all its cycles on this face share, and once more with its metal's carbides, nitrides, oxides and phosphides free to grow and one atomic layer of the film within reach. Any carbon of its own can also become graphite, with no barrier, in a third such run, and in no other. In those three its own O, and its N except on a nitride, are crowded as its other fragments are. No other solid has a surface of its own, so the model can miss the growth of an oxide that ends a real window. The cycles ended sooner only where they repeated exactly, or were very slow to integrate. Any others are marked as still changing if their deposit varied by over 5% plus 0.005 atoms a nm² in the last 30, unless they swing. A swing's mean can depend on the time steps. Bare foreign adatoms that are under 1e-20 a site name no solid, unless the face also holds islands of them, or bare carbon chains.", "crowding": "A fragment's binding weakens as in DFT's layers of it, or of one with the same two or more atoms other than H, and steeply beyond the densest, which a small cell can make too sharp for a large ligand. Any other, and NH3, is raised by the layer's spreading pressure times its van der Waals footprint, and if it's volatile by at most its binding. Any attraction in DFT's layers is left out, unless single atoms gather into islands. A gas with a calculated vapour pressure counts as volatile above 1e-4 Pa, a sharp switch that can itself start or stop the growth. Only this cycle's own layers lend their curves, so another cycle on this face may crowd the same fragment differently. A molecule that may lie on top of the layer takes almost no room, so one that evaporates slowly can pile up past a layer. A metal complex's saddle is raised as its reactants are, and any other by the mean of its two sides. There are no hydrogen bonds between unlike species, so NH3 and H2O are hindered too much. In 5678 of our rev-vdW-DF2 calculations of a fragment or a saddle in a layer of another, made after this rule was chosen, the mean rise was 0.52 eV, and 0.80 eV by this rule, whose mean error was 0.50 eV (77% of the rises' mean size). 40% of those layers were of O, CO, Cl or F, and 75% on pure metals. A full layer can jam, since a step's products need their whole size in it, which can give a false lack of growth. Growth can be very sensitive to those sizes: making one residue 7% smaller cut one cycle's a hundredfold, and giving fragments that differ only in H their own sizes, in place of one, moved some onsets by over 200 K, in several functionals alike. The model also assumes that H crowds only H, that bare metal atoms crowd only each other, that a co-reactant's own O, N, halogen, Si, B, Al or Zn species crowd only each other (but for O beside a halide or oxide precursor), and that all the rest crowd each other. In DFT's layers those groups do crowd each other. The assumption stands in for a real layer's defects and for reactions on top of it, so the groups' amounts can add up to more than a real face holds. One further run has a single group. Where a layer was calculated in two cells, and its lone fragment binds more strongly in the wider one than in the narrower, that gain is left out, as is any smaller repulsion."}, "checks_against_measurements": ["This model missed our pass mark against published processes (70% of each outcome right, and temperatures within 50 K, better than guessing their median and 75% in order). So did an earlier version, whose cases guided its changes. It ran at its own doses, on flat faces, and is fitted to no case, but wasn't built blind to any. Growth counted, self-limited or not, at any temperature that the paper tried, unless one foreign solid stayed favoured. The figures are rev-vdW-DF2's. Its new cases are too few for a pass. Of 6 processes that grew the metal, it grew it in 3, but all of those are just old cases with one more dose. In 6 that grew an oxide or a nitride, it grew no metal, but nothing else either. For 7 precursors, its temperatures of decomposition were a mean 219 K from the published ones (42% of the absolute temperature; +162 K with its sign), or 120 K (23%; +40 K) if their carbon can become graphite, against 85 K for guessing their median. Many of the published ones are only upper bounds, and one is disputed. On the old cases, which are no test of the changes, it grew the metal in 19 of the 24 that did (RPBE in 4, and rev-vdW-DF2 in 2 if every adsorbate crowds every other), and wrongly in 3 of the 11 that didn't. It was off by 78 K (16%; +58 K) in 18 lowest reported temperatures of growth, against 47 K for guessing, and by 267 K (50%; +255 K) in 8 of decomposition, or 126 K (24%; +37 K) with graphite, against 86 K. Temperatures outside 50 to 650 °C count as those ends, and without graphite 9 of the 15 precursors didn't decompose below 650 °C. Most of the processes that grew the metal burn the ligands of Ru, Rh or Ir, and none confirms the model's growth from a chloride, or of a silicide or an aluminide.", "Against the tabulated enthalpies of 26 whole reactions of 12 precursors (halides, carbonyls and RuO₄), for each molecule of precursor, the mean absolute error was 1.57 eV (47% of the mean size) in rev-vdW-DF2, 1.59 (47%) in r²SCAN+rVV10, 1.94 (57%) in optB88-vdW and 1.76 (52%) in RPBE. Every one was too far uphill in every method, so the methods' spread doesn't show this error. VASP repeated three of them in all but RPBE, and was a further 0.05 to 0.36 eV uphill (2% to 13% of the error). In rev-vdW-DF2, 93 differences between them of over 0.3 eV (5.1 on average) were 15% off, and 95% had the right sign. So rev-vdW-DF2 missed our pass mark (0.5 eV and 15%). For 3 that burn two precursors' ligands, the mean absolute error was 5.53 eV (8.9% of the mean size) in rev-vdW-DF2, 4.46 (7.1%) in r²SCAN+rVV10, 5.67 (9.1%) in optB88-vdW and 4.88 (7.8%) in RPBE. So rev-vdW-DF2 missed our pass mark (the same).", "Against 15 barriers of small molecules on Ru, Rh, Ir and NiAl, derived from measurements (three are those of functionals that match molecular beams, one of them RPBE), the mean absolute error was 0.41 eV (46% of the mean size) in rev-vdW-DF2, 0.50 (55%) in r²SCAN+rVV10, 0.35 (39%) in optB88-vdW and 0.16 (18%) in RPBE. On average rev-vdW-DF2 put the 7 from the gas 0.56 eV (77%) too low, the 5 splittings on the surface 0.29 eV (31%) too low and the 3 recombinations 0.28 eV (22%) too high. In rev-vdW-DF2, 29 differences between them of over 0.2 eV (0.87 on average) were 58% off, and 86% had the right sign. So rev-vdW-DF2 missed our pass mark (0.2 eV and 25%, with differences under 50% off and 85% right in sign). RPBE met it. Trends between faces are barely tested. No measured case had a halogen, a precursor or a large ligand, or was on Mo or a silicide.", "Against 9 binding energies of H, O and small molecules on Ru, Rh and Ir, derived from measurements, the mean absolute error was 0.33 eV (29% of the mean size) in rev-vdW-DF2, 0.49 (43%) in r²SCAN+rVV10, 0.33 (29%) in optB88-vdW and 0.29 (25%) in RPBE. In rev-vdW-DF2, all of them were too strong. RPBE's error is mostly that of NH₃ and two alkanes, which it binds too weakly or not at all. In rev-vdW-DF2, 7 differences between them of over 0.2 eV (0.61 on average) were 25% off, and 100% had the right sign. So rev-vdW-DF2 missed our pass mark (0.2 eV and 25%, with differences under 50% off and 85% right in sign). Trends between faces are barely tested. No measured case had a halogen, a precursor or a large ligand, or was on Mo or a compound."], "this_network": {"fragments": 127, "steps": {"with a saddle": 217, "with an estimated top": 6, "left out for want of a value": 2}, "layers": 12, "left_out": ["Rh(EtCp)(cod)* + O* → Rh(EtCp)* + cyclo[CH(O)CH2CH2CHCHCH2CH2CH]*", "CH2* + O* → CH* + OH*"]}, "how_steps_are_given": "Each functional's list is the reaction energy and the barrier (electronic, in eV), and log10 of the rate constant per second at 200, 300 and 400 °C. All are for the bare face, and count from reactants that lie apart, so crowding changes them. A rate is the constant times each reactant's coverage, and a landing's is for one site at its dose's pressure. The bonds and the prefactor are rev-vdW-DF2's, and the prefactor goes with the electronic barrier at 300 °C. The lists of fastest steps rank only scissions, chosen transfers and desorption, and not additions or most other reverse steps, which may be faster.", "cycle": {"simulation": "rev-vdW-DF2's at 300 °C", "outcome": "self-limited growth", "its last cycle's balance for each Rh atom, to two figures, without traces but with side reactions, which an endless supply of gas can make huge": "Rh(EtCp)(cod)(g) + 18 O2(g) → Rh(s) + 15 CO2(g) + 0.43 CO(g) + 3.9 H2(g) + 6.6 H2O(g)", "route": "One closed route along that cycle's net flows, for one unit of Rh. Others run beside it, so its net reaction needn't be the balance.", "net": {"reaction": "Rh(EtCp)(cod)(g) + 81/4 O2(g) → Rh(s) + 15 CO2(g) + 21/2 H2O(g)", "electronic energy, and free energy at 200, 300 and 400 °C with each gas at 1 bar, in eV": {"rev-vdW-DF2": [-83.48, -85.79, -86.37, -86.95], "r²SCAN+rVV10": [-82.59, -84.91, -85.48, -86.07], "optB88-vdW": [-83.5, -85.81, -86.39, -86.97], "RPBE": [-82.68, -84.99, -85.57, -86.15]}, "agreement": "The functionals agree on the sign at 300 °C, where they differ by up to 0.91 eV, or 1% of its mean size.", "by_other_methods": {"about": "Enthalpy at 298 K, partly from measurement. The gases and the solid's free atoms are in each method, in Gaussians, with rev-vdW-DF2's vibrations. The atoms condense by their elements' measured enthalpies of sublimation (CRC Handbook, 2000), and a compound forms from its elements in rev-vdW-DF2. It has no spin–orbit coupling, whose lowering of a heavy atom would put deposition further downhill. No rate or simulation uses it. Against the tabulated enthalpies of 12 reductions of gaseous halides and oxides by H₂, the mean absolute error was 0.46 eV (20% of the mean size) in ωB97M-V, 0.55 (23%) in ωB97M(2) and 0.35 (15%) in CCSD(T). So ωB97M-V missed our pass mark (0.5 eV and 15%). On the 26 reactions by which the slabs' methods were checked, the mean absolute error was 0.72 eV (21% of the mean size) in ωB97M-V, 0.85 (25%) in ωB97M(2) and 0.32 (9.4%) in CCSD(T). On the 3 that burn ligands, the mean absolute error was 1.68 eV (2.7% of the mean size) in ωB97M-V, 1.68 (2.7%) in ωB97M(2) and 0.32 (2.1%) in CCSD(T) (on the 1 that gave a value). No scored case had Rh or Ir.", "enthalpy_at_25_°C_eV": {"CCSD(T)": -88.54, "ωB97M-V": -87.37, "ωB97M(2)": -87.08}}}, "doses": [{"dose": "Rh(EtCp)(cod)", "sum": "Rh(EtCp)(cod)(g) + 13/2 O* → Rh(s) + CCHCHCHCCHC* + 2 CCHCHC* + 13/2 H2O(g)", "steps": [{"step": "Rh(EtCp)(cod)(g) → Rh(EtCp)(cod)*", "rev-vdW-DF2": [-1.56, 0.0, 3.7, 3.6, 3.6], "r²SCAN+rVV10": [-1.96, 0.0, 3.7, 3.6, 3.6], "optB88-vdW": [-1.63, 0.0, 3.7, 3.6, 3.6], "RPBE": [0.37, 0.37, -5.2, -4.4, -3.8]}, {"step": "Rh(EtCp)(cod)* → Rh(cyclo[C(CHCH3)CHCHCHCH])(cod)* + H*", "rev-vdW-DF2": [-1.87, 0.33, 10.4, 10.8, 11.1], "r²SCAN+rVV10": [-2.1, 0.25, 11.3, 11.5, 11.7], "optB88-vdW": [-1.77, 0.48, 8.8, 9.5, 10.0], "RPBE": [-0.56, 0.69, 6.6, 7.6, 8.4], "bonds_at_the_saddle": "C–H 1.43 Å", "log10_prefactor": 13.7}, {"step": "Rh(cyclo[C(CHCH3)CHCHCHCH])(cod)* → Rh(cod)* + cyclo[C(CHCH3)CHCHCHCH]*", "rev-vdW-DF2": [-0.7, 0.05, 12.8, 12.9, 12.9], "r²SCAN+rVV10": [-0.78, 0.04, 12.9, 13.0, 13.0], "optB88-vdW": [-0.7, 0.05, 12.8, 12.9, 13.0], "RPBE": [-1.11, 0.03, 13.0, 13.1, 13.1], "bonds_at_the_saddle": "Rh–C 2.34 Å", "log10_prefactor": 13.3}, {"step": "Rh(cod)* → Rh(cyclo[CH2CH2CHCHCH2CHCHCH])* + H*", "rev-vdW-DF2": [0.12, 0.98, 3.3, 4.9, 6.0], "r²SCAN+rVV10": [0.09, 0.9, 4.1, 5.5, 6.6], "optB88-vdW": [0.18, 1.06, 2.4, 4.2, 5.4], "RPBE": [0.2, 1.36, -0.8, 1.5, 3.2], "bonds_at_the_saddle": "C–H 1.18 Å", "log10_prefactor": 13.5}, {"step": "Rh(cyclo[CH2CH2CHCHCH2CHCHCH])* → Rh* + cyclo[CH2CH2CHCHCH2CHCHCH]*", "note": "Its top is the highest of several saddles.", "rev-vdW-DF2": [0.19, 1.14, 1.4, 3.3, 4.5], "r²SCAN+rVV10": [-0.02, 1.01, 2.8, 4.4, 5.5], "optB88-vdW": [0.3, 1.21, 0.6, 2.6, 4.0], "RPBE": [1.02, 1.96, -7.3, -4.0, -1.6], "bonds_at_the_saddle": "Rh–C 2.02 Å", "log10_prefactor": 13.3}, {"step": "cyclo[CH2CH2CHCHCH2CHCHCH]* → cyclo[CH2CHCHCHCH2CHCHCH]* + H*", "rev-vdW-DF2": [-0.43, 0.4, 9.9, 10.5, 10.9], "r²SCAN+rVV10": [-0.5, 0.38, 10.1, 10.6, 11.0], "optB88-vdW": [-0.34, 0.5, 8.9, 9.6, 10.2], "RPBE": [-0.25, 0.55, 8.4, 9.2, 9.8], "bonds_at_the_saddle": "C–H 1.48 Å", "log10_prefactor": 14.0}, {"step": "cyclo[CH2CHCHCHCH2CHCHCH]* → cyclo[CCHCH2CHCHCHCH2CH]* + H*", "rev-vdW-DF2": [0.06, 0.55, 8.6, 9.4, 10.0], "r²SCAN+rVV10": [0.03, 0.55, 8.5, 9.3, 9.9], "optB88-vdW": [0.13, 0.62, 7.8, 8.7, 9.4], "RPBE": [0.11, 0.61, 7.9, 8.8, 9.5], "bonds_at_the_saddle": "C–H 1.62 Å", "log10_prefactor": 14.2}, {"step": "cyclo[CCHCH2CHCHCHCH2CH]* → cyclo[CCCH2CHCHCHCH2CH]* + H*", "rev-vdW-DF2": [-0.12, 0.45, 9.4, 10.1, 10.5], "r²SCAN+rVV10": [-0.14, 0.46, 9.3, 10.0, 10.4], "optB88-vdW": [-0.06, 0.51, 8.8, 9.5, 10.1], "RPBE": [-0.08, 0.5, 8.9, 9.6, 10.1], "bonds_at_the_saddle": "C–H 1.57 Å", "log10_prefactor": 14.0}, {"step": "cyclo[CCCH2CHCHCHCH2CH]* → cyclo[CCCH2CHCHCCH2CH]* + H*", "rev-vdW-DF2": [-0.08, 0.58, 8.2, 9.0, 9.6], "r²SCAN+rVV10": [-0.11, 0.59, 8.0, 8.9, 9.5], "optB88-vdW": [0.08, 0.73, 6.6, 7.7, 8.5], "RPBE": [0.13, 0.79, 6.0, 7.2, 8.1], "bonds_at_the_saddle": "C–H 1.52 Å", "log10_prefactor": 14.1}, {"step": "cyclo[CCCH2CHCHCCH2CH]* → cyclo[CCCH2CHCHCCHCH]* + H*", "rev-vdW-DF2": [-0.29, 0.53, 9.0, 9.7, 10.3], "r²SCAN+rVV10": [-0.36, 0.49, 9.4, 10.1, 10.6], "optB88-vdW": [-0.18, 0.66, 7.6, 8.6, 9.3], "RPBE": [-0.19, 0.64, 7.9, 8.8, 9.5], "bonds_at_the_saddle": "C–H 1.49 Å", "log10_prefactor": 14.4}, {"step": "cyclo[CCCH2CHCHCCHCH]* → cyclo[CCCHCHCCHCHCH]* + H*", "rev-vdW-DF2": [-0.32, 0.69, 7.0, 8.1, 8.8], "r²SCAN+rVV10": [-0.42, 0.64, 7.4, 8.4, 9.2], "optB88-vdW": [-0.28, 0.76, 6.1, 7.4, 8.3], "RPBE": [-0.28, 0.75, 6.2, 7.5, 8.3], "bonds_at_the_saddle": "C–H 1.48 Å", "log10_prefactor": 14.1}, {"step": "cyclo[CCCHCHCCHCHCH]* → CCHCHCHCCHCHC*", "rev-vdW-DF2": [-0.56, 0.98, 3.1, 4.8, 6.1], "r²SCAN+rVV10": [-0.74, 0.96, 3.2, 4.9, 6.2], "optB88-vdW": [-0.52, 1.02, 2.5, 4.4, 5.7], "RPBE": [-0.53, 1.0, 2.8, 4.6, 5.9], "bonds_at_the_saddle": "C–C 1.95 Å", "log10_prefactor": 13.4}, {"step": "cyclo[C(CHCH3)CHCHCHCH]* → cyclo[C(CHCH2)CHCHCHCH]* + H*", "rev-vdW-DF2": [-0.15, 0.6, 7.4, 8.3, 9.0], "r²SCAN+rVV10": [-0.24, 0.57, 7.7, 8.6, 9.2], "optB88-vdW": [-0.04, 0.71, 6.2, 7.4, 8.2], "RPBE": [0.04, 0.75, 5.9, 7.1, 7.9], "bonds_at_the_saddle": "C–H 1.34 Å", "log10_prefactor": 13.6}, {"step": "cyclo[C(CHCH2)CHCHCHCH]* → cyclo[C(CHCH)CHCHCHCH]* + H*", "rev-vdW-DF2": [0.0, 0.54, 8.7, 9.5, 10.0], "r²SCAN+rVV10": [-0.07, 0.51, 9.0, 9.7, 10.2], "optB88-vdW": [0.11, 0.64, 7.6, 8.5, 9.2], "RPBE": [0.12, 0.66, 7.4, 8.4, 9.1], "bonds_at_the_saddle": "C–H 1.61 Å", "log10_prefactor": 14.2}, {"step": "cyclo[C(CHCH)CHCHCHCH]* → cyclo[C(CHC)CHCHCHCH]* + H*", "rev-vdW-DF2": [0.0, 0.55, 8.5, 9.3, 9.9], "r²SCAN+rVV10": [-0.05, 0.56, 8.4, 9.3, 9.9], "optB88-vdW": [0.05, 0.62, 7.8, 8.8, 9.4], "RPBE": [0.02, 0.59, 8.0, 9.0, 9.6], "bonds_at_the_saddle": "C–H 1.59 Å", "log10_prefactor": 14.2}, {"step": "CCHCHCHCCHCHC* → CHCHCHC* + CCHCHC*", "rev-vdW-DF2": [0.26, 1.37, -0.4, 2.1, 3.9], "r²SCAN+rVV10": [0.2, 1.45, -1.3, 1.3, 3.2], "optB88-vdW": [0.35, 1.34, -0.1, 2.3, 4.1], "RPBE": [0.24, 1.23, 1.1, 3.3, 4.9], "bonds_at_the_saddle": "C–C 1.98 Å", "log10_prefactor": 14.1}, {"step": "cyclo[C(CHC)CHCHCHCH]* → CHCHCHCHCCHC*", "rev-vdW-DF2": [0.27, 1.13, 1.5, 3.5, 4.9], "r²SCAN+rVV10": [0.23, 1.18, 0.9, 3.1, 4.5], "optB88-vdW": [0.34, 1.2, 0.8, 2.9, 4.4], "RPBE": [0.34, 1.2, 0.7, 2.9, 4.4], "bonds_at_the_saddle": "C–C 1.96 Å", "log10_prefactor": 13.5}, {"step": "CHCHCHCHCCHC* → CCHCHCHCCHC* + H*", "rev-vdW-DF2": [-0.17, 0.43, 9.6, 10.3, 10.7], "r²SCAN+rVV10": [-0.29, 0.35, 10.4, 10.9, 11.3], "optB88-vdW": [-0.1, 0.51, 8.8, 9.6, 10.2], "RPBE": [-0.12, 0.49, 9.0, 9.7, 10.3], "bonds_at_the_saddle": "C–H 1.55 Å", "log10_prefactor": 14.0}, {"step": "CHCHCHC* → CCHCHC* + H*", "rev-vdW-DF2": [-0.25, 0.33, 10.8, 11.2, 11.5], "r²SCAN+rVV10": [-0.31, 0.3, 11.0, 11.4, 11.7], "optB88-vdW": [-0.21, 0.38, 10.2, 10.7, 11.1], "RPBE": [-0.23, 0.36, 10.4, 10.9, 11.3], "bonds_at_the_saddle": "C–H 1.57 Å", "log10_prefactor": 14.1}, {"step": "Rh* → Rh(s)", "reaction_energy_eV": {"rev-vdW-DF2": -1.55, "r²SCAN+rVV10": -1.62, "optB88-vdW": -1.47, "RPBE": -1.36}}, {"step": "H* + O* → OH*", "times": "13", "rev-vdW-DF2": [0.29, 1.29, 0.6, 2.9, 4.5], "r²SCAN+rVV10": [0.29, 1.4, -0.6, 1.9, 3.7], "optB88-vdW": [0.25, 1.3, 0.4, 2.8, 4.4], "RPBE": [0.3, 1.27, 0.8, 3.1, 4.7], "bonds_at_the_saddle": "O–H 1.36 Å", "log10_prefactor": 14.2}, {"step": "2 OH* → H2O* + O*", "times": "13/2", "rev-vdW-DF2": [-0.26, 0.11, 12.1, 12.2, 12.2], "r²SCAN+rVV10": [-0.11, 0.26, 10.5, 10.9, 11.1], "optB88-vdW": [-0.26, 0.11, 12.1, 12.2, 12.2], "RPBE": [-0.53, 0.0, 13.0, 13.1, 13.1], "bonds_at_the_saddle": "O–H 1.32 Å, H–O 1.14 Å", "log10_prefactor": 13.2}, {"step": "H2O* → H2O(g)", "times": "13/2", "rev-vdW-DF2": [0.5, 0.5, 10.1, 10.8, 11.3], "r²SCAN+rVV10": [0.64, 0.64, 8.6, 9.6, 10.2], "optB88-vdW": [0.51, 0.51, 10.0, 10.7, 11.2], "RPBE": [0.08, 0.08, 13.0, 13.1, 13.1], "log10_prefactor": 15.2}]}, {"dose": "O2", "sum": "CCHCHCHCCHC* + 2 CCHCHC* + 81/4 O2(g) → 15 CO2(g) + 4 H2O(g) + 13/2 O*", "steps": [{"step": "O2(g) → O2*", "times": "81/4", "rev-vdW-DF2": [-1.7, 0.0, 5.2, 5.1, 5.1], "r²SCAN+rVV10": [-1.71, 0.0, 5.2, 5.1, 5.1], "optB88-vdW": [-1.73, 0.0, 5.2, 5.1, 5.1], "RPBE": [-0.92, 0.0, 5.2, 5.1, 5.1]}, {"step": "O2* → 2 O*", "times": "81/4", "rev-vdW-DF2": [-2.72, 0.09, 12.3, 12.4, 12.5], "r²SCAN+rVV10": [-2.93, 0.15, 11.6, 11.9, 12.0], "optB88-vdW": [-2.72, 0.08, 12.4, 12.5, 12.6], "RPBE": [-2.58, 0.11, 12.0, 12.2, 12.3], "bonds_at_the_saddle": "O–O 1.65 Å", "log10_prefactor": 13.2}, {"step": "CCHCHCHCCHC* + O* → CCHCCHCHCHCO*", "rev-vdW-DF2": [0.11, 1.67, -4.5, -1.4, 0.7], "r²SCAN+rVV10": [0.18, 1.84, -6.3, -2.9, -0.5], "optB88-vdW": [0.1, 1.68, -4.6, -1.5, 0.7], "RPBE": [0.03, 1.68, -4.6, -1.5, 0.7], "bonds_at_the_saddle": "C–O 1.91 Å", "log10_prefactor": 13.3}, {"step": "CCHCCHCHCHCO* → CHCHCHCCHC* + CO*", "rev-vdW-DF2": [-0.47, 0.75, 6.4, 7.8, 8.7], "r²SCAN+rVV10": [-0.46, 0.83, 5.6, 7.0, 8.1], "optB88-vdW": [-0.41, 0.74, 6.6, 7.9, 8.8], "RPBE": [-0.6, 0.54, 8.6, 9.6, 10.2], "bonds_at_the_saddle": "C–C 1.81 Å", "log10_prefactor": 14.3}, {"step": "CHCHCHCCHC* → CCHCHCCHC* + H*", "rev-vdW-DF2": [-0.27, 0.34, 10.7, 11.1, 11.5], "r²SCAN+rVV10": [-0.34, 0.31, 10.9, 11.4, 11.7], "optB88-vdW": [-0.22, 0.39, 10.1, 10.6, 11.0], "RPBE": [-0.24, 0.37, 10.3, 10.8, 11.2], "bonds_at_the_saddle": "C–H 1.56 Å", "log10_prefactor": 14.1}, {"step": "CCHCHCCHC* + O* → CCHCHC(O)CHC*", "rev-vdW-DF2": [0.36, 1.25, 0.0, 2.3, 4.0], "r²SCAN+rVV10": [0.38, 1.45, -2.2, 0.5, 2.4], "optB88-vdW": [0.33, 1.14, 1.1, 3.2, 4.8], "RPBE": [0.3, 1.11, 1.4, 3.5, 4.9], "bonds_at_the_saddle": "C–O 2.02 Å", "log10_prefactor": 13.2}, {"step": "CCHCHC(O)CHC* → CCHCO* + CHCHC*", "rev-vdW-DF2": [0.11, 0.86, 4.7, 6.3, 7.4], "r²SCAN+rVV10": [0.06, 0.98, 3.4, 5.2, 6.5], "optB88-vdW": [0.14, 0.84, 5.0, 6.5, 7.6], "RPBE": [0.04, 0.66, 6.9, 8.1, 8.9], "bonds_at_the_saddle": "C–C 1.93 Å", "log10_prefactor": 13.9}, {"step": "CCHCO* → CHC* + CO*", "rev-vdW-DF2": [-0.61, 0.63, 8.0, 9.1, 9.9], "r²SCAN+rVV10": [-0.65, 0.71, 7.1, 8.4, 9.3], "optB88-vdW": [-0.57, 0.55, 8.8, 9.8, 10.5], "RPBE": [-0.71, 0.41, 10.3, 11.0, 11.6], "bonds_at_the_saddle": "C–C 2.02 Å", "log10_prefactor": 14.7}, {"step": "CCHCHC* + O* → CCHCHCO*", "times": "2", "rev-vdW-DF2": [0.0, 1.73, -4.7, -1.5, 0.8], "r²SCAN+rVV10": [0.07, 1.94, -6.9, -3.3, -0.8], "optB88-vdW": [-0.02, 1.65, -3.8, -0.8, 1.4], "RPBE": [-0.1, 1.61, -3.4, -0.4, 1.7], "bonds_at_the_saddle": "C–O 1.89 Å", "log10_prefactor": 13.8}, {"step": "CCHCHCO* → CHCHC* + CO*", "times": "2", "rev-vdW-DF2": [-0.43, 0.87, 4.9, 6.5, 7.6], "r²SCAN+rVV10": [-0.47, 0.92, 4.3, 6.0, 7.2], "optB88-vdW": [-0.42, 0.87, 4.9, 6.5, 7.6], "RPBE": [-0.56, 0.68, 6.9, 8.1, 9.0], "bonds_at_the_saddle": "C–C 1.80 Å", "log10_prefactor": 14.1}, {"step": "CHCHC* → CCHC* + H*", "times": "3", "rev-vdW-DF2": [0.23, 0.75, 6.4, 7.6, 8.4], "r²SCAN+rVV10": [0.19, 0.75, 6.4, 7.6, 8.4], "optB88-vdW": [0.32, 0.84, 5.5, 6.8, 7.8], "RPBE": [0.29, 0.81, 5.8, 7.1, 8.0], "bonds_at_the_saddle": "C–H 1.63 Å", "log10_prefactor": 14.2}, {"step": "CCHC* → CHC* + C*", "times": "3", "rev-vdW-DF2": [-0.02, 1.13, 2.1, 4.2, 5.6], "r²SCAN+rVV10": [-0.18, 1.13, 2.2, 4.2, 5.6], "optB88-vdW": [0.04, 1.13, 2.2, 4.2, 5.6], "RPBE": [0.07, 1.18, 1.6, 3.7, 5.2], "bonds_at_the_saddle": "C–C 2.15 Å", "log10_prefactor": 14.1}, {"step": "CHC* → CH* + C*", "times": "4", "rev-vdW-DF2": [-0.45, 0.87, 3.6, 5.2, 6.3], "r²SCAN+rVV10": [-0.57, 0.85, 3.9, 5.4, 6.5], "optB88-vdW": [-0.45, 0.86, 3.7, 5.2, 6.3], "RPBE": [-0.42, 0.87, 3.6, 5.1, 6.3], "bonds_at_the_saddle": "C–C 2.29 Å", "log10_prefactor": 12.8}, {"step": "CH* + O* → HCO*", "times": "4", "rev-vdW-DF2": [0.4, 1.68, -4.6, -1.5, 0.7], "r²SCAN+rVV10": [0.52, 1.84, -6.3, -2.9, -0.4], "optB88-vdW": [0.36, 1.69, -4.6, -1.5, 0.7], "RPBE": [0.28, 1.66, -4.4, -1.3, 0.9], "bonds_at_the_saddle": "C–O 1.81 Å", "log10_prefactor": 13.3}, {"step": "HCO* → CO* + H*", "times": "4", "rev-vdW-DF2": [-1.08, 0.34, 10.3, 10.8, 11.2], "r²SCAN+rVV10": [-1.15, 0.31, 10.7, 11.2, 11.5], "optB88-vdW": [-1.01, 0.39, 9.8, 10.4, 10.9], "RPBE": [-1.15, 0.35, 10.2, 10.8, 11.2], "bonds_at_the_saddle": "C–H 1.19 Å", "log10_prefactor": 13.9}, {"step": "C* + O* → CO*", "times": "7", "rev-vdW-DF2": [-0.96, 1.84, -6.1, -2.7, -0.3], "r²SCAN+rVV10": [-0.79, 2.03, -8.2, -4.4, -1.8], "optB88-vdW": [-1.0, 1.84, -6.1, -2.7, -0.3], "RPBE": [-1.24, 1.8, -5.7, -2.4, 0.0], "bonds_at_the_saddle": "C–O 1.86 Å", "log10_prefactor": 13.5}, {"step": "CO* + O* → CO2*", "times": "15", "rev-vdW-DF2": [0.95, 1.43, -2.1, 0.6, 2.5], "r²SCAN+rVV10": [1.12, 1.54, -3.2, -0.3, 1.7], "optB88-vdW": [0.86, 1.39, -1.6, 1.0, 2.9], "RPBE": [0.38, 1.36, -1.2, 1.3, 3.1], "bonds_at_the_saddle": "O–C 1.78 Å", "log10_prefactor": 13.2}, {"step": "CO2* → CO2(g)", "times": "15", "rev-vdW-DF2": [0.17, 0.17, 12.3, 12.4, 12.5], "r²SCAN+rVV10": [0.27, 0.27, 11.3, 11.6, 11.8], "optB88-vdW": [0.23, 0.23, 11.7, 11.9, 12.1], "RPBE": [-0.11, 0.0, 13.0, 13.1, 13.1], "log10_prefactor": 14.0}, {"step": "H* + O* → OH*", "times": "8", "values": "as above"}, {"step": "2 OH* → H2O* + O*", "times": "4", "values": "as above"}, {"step": "H2O* → H2O(g)", "times": "4", "values": "as above"}]}]}, "competing_reactions": {"fastest_steps_of_each_reactant_and_ligand": {"Rh(EtCp)(cod)*": [{"step": "Rh(EtCp)(cod)* → Rh(cyclo[C(CHCH3)CHCHCHCH])(cod)* + H*", "values": "as above"}, {"step": "Rh(EtCp)(cod)* → Rh(cyclo[CH2CH2CHCHCH2CHCHCH])(EtCp)* + H*", "rev-vdW-DF2": [-1.77, 0.65, 7.1, 8.1, 8.8], "r²SCAN+rVV10": [-2.12, 0.65, 7.1, 8.1, 8.8], "optB88-vdW": [-1.59, 0.65, 7.0, 8.0, 8.7], "RPBE": [-0.25, 0.82, 5.3, 6.6, 7.5], "bonds_at_the_saddle": "C–H 1.57 Å", "log10_prefactor": 13.8}, {"step": "Rh(EtCp)(cod)* → Rh(cod)* + (EtCp)*", "note": "Its top isn't a converged saddle, but is held where a learned potential's was.", "rev-vdW-DF2": [-2.12, 0.65, 5.8, 6.9, 7.8], "r²SCAN+rVV10": [-2.32, 0.65, 5.7, 6.9, 7.7], "optB88-vdW": [-2.09, 0.7, 5.2, 6.5, 7.4], "RPBE": [-1.4, 0.75, 4.7, 6.0, 7.0], "log10_prefactor": 12.6}, {"step": "Rh(EtCp)(cod)* → Rh(EtCp)(cod)(g)", "rev-vdW-DF2": [1.56, 1.56, 1.2, 4.0, 6.0], "r²SCAN+rVV10": [1.96, 1.96, -3.0, 0.5, 3.0], "optB88-vdW": [1.63, 1.63, 0.5, 3.5, 5.5], "RPBE": [-0.37, 0.0, 13.0, 13.1, 13.1], "log10_prefactor": 17.8}], "O2*": [{"step": "O2* → 2 O*", "values": "as above"}, {"step": "O2* → O2(g)", "rev-vdW-DF2": [1.7, 1.7, -1.0, 2.1, 4.2], "r²SCAN+rVV10": [1.71, 1.71, -1.1, 2.0, 4.1], "optB88-vdW": [1.73, 1.73, -1.3, 1.8, 3.9], "RPBE": [0.92, 0.92, 7.3, 8.9, 10.0], "log10_prefactor": 17.0}], "(EtCp)*": [{"step": "(EtCp)* → cyclo[C(CHCH3)CHCHCHCH]* + H*", "rev-vdW-DF2": [-0.46, 0.34, 10.3, 10.8, 11.2], "r²SCAN+rVV10": [-0.56, 0.31, 10.7, 11.1, 11.4], "optB88-vdW": [-0.39, 0.43, 9.4, 10.1, 10.5], "RPBE": [-0.27, 0.48, 8.9, 9.7, 10.2], "bonds_at_the_saddle": "C–H 1.42 Å", "log10_prefactor": 13.8}, {"step": "(EtCp)* + O* → cyclo[C(CHCH3)CHCHCHCH]* + OH*", "rev-vdW-DF2": [-0.17, 1.08, 2.7, 4.5, 5.8], "r²SCAN+rVV10": [-0.27, 1.16, 1.8, 3.8, 5.2], "optB88-vdW": [-0.14, 1.08, 2.7, 4.5, 5.8], "RPBE": [0.03, 1.02, 3.3, 5.0, 6.2], "bonds_at_the_saddle": "C–H 1.44 Å, H–O 1.14 Å", "log10_prefactor": 14.0}], "cod*": [{"step": "cod* → cyclo[CH2CH2CHCHCH2CHCHCH]* + H*", "rev-vdW-DF2": [-0.63, 0.23, 11.5, 11.7, 11.9], "r²SCAN+rVV10": [-0.7, 0.22, 11.5, 11.7, 11.9], "optB88-vdW": [-0.54, 0.31, 10.6, 11.0, 11.3], "RPBE": [-0.46, 0.35, 10.1, 10.6, 11.0], "bonds_at_the_saddle": "C–H 1.33 Å", "log10_prefactor": 13.7}, {"step": "cod* + O* → cyclo[CH2CH2CHCHCH2CHCHCH]* + OH*", "rev-vdW-DF2": [-0.34, 1.02, 3.6, 5.3, 6.5], "r²SCAN+rVV10": [-0.41, 1.09, 2.9, 4.7, 6.0], "optB88-vdW": [-0.29, 1.12, 2.6, 4.4, 5.8], "RPBE": [-0.16, 1.18, 1.9, 3.9, 5.3], "bonds_at_the_saddle": "C–H 1.42 Å, H–O 1.44 Å", "log10_prefactor": 14.3}, {"step": "cod* → cod(g)", "rev-vdW-DF2": [2.06, 2.06, -3.5, 0.4, 3.1], "r²SCAN+rVV10": [2.57, 2.57, -9.0, -4.1, -0.8], "optB88-vdW": [1.95, 1.95, -2.3, 1.3, 3.9], "RPBE": [-0.06, 0.0, 13.0, 13.1, 13.1], "log10_prefactor": 18.5}]}, "the_precursor_alone": {"about": "One dose and purge of the precursor on the clean face at 400 °C, in rev-vdW-DF2's simulation.", "gases_given_off_less_taken_up_per_nm2": {"H2(g)": 8.6, "Rh(EtCp)(cod)(g)": -1.2}, "left_on_each_nm2": {"CCHCHC(C)CHC*": 1.5, "CCHCHCHC*": 0.98, "CCHCHC*": 0.88}, "one_of_its_routes": "Rh(EtCp)(cod)(g) → Rh(s) + CCHCHC(C)CHC* + 2 CCHCHC* + 7 H2(g)", "steps": [{"step": "Rh(EtCp)(cod)(g) → Rh(EtCp)(cod)*", "values": "as above"}, {"step": "Rh(EtCp)(cod)* → Rh(cyclo[C(CHCH3)CHCHCHCH])(cod)* + H*", "values": "as above"}, {"step": "Rh(cyclo[C(CHCH3)CHCHCHCH])(cod)* → Rh(cod)* + cyclo[C(CHCH3)CHCHCHCH]*", "values": "as above"}, {"step": "Rh(cod)* → Rh(cyclo[CH2CH2CHCHCH2CHCHCH])* + H*", "values": "as above"}, {"step": "Rh(cyclo[CH2CH2CHCHCH2CHCHCH])* → Rh* + cyclo[CH2CH2CHCHCH2CHCHCH]*", "values": "as above"}, {"step": "cyclo[CH2CH2CHCHCH2CHCHCH]* → cyclo[CH2CHCHCHCH2CHCHCH]* + H*", "values": "as above"}, {"step": "cyclo[CH2CHCHCHCH2CHCHCH]* → cyclo[CCHCH2CHCHCHCH2CH]* + H*", "values": "as above"}, {"step": "cyclo[CCHCH2CHCHCHCH2CH]* → cyclo[CCCH2CHCHCHCH2CH]* + H*", "values": "as above"}, {"step": "cyclo[CCCH2CHCHCHCH2CH]* → cyclo[CCCH2CHCHCCH2CH]* + H*", "values": "as above"}, {"step": "cyclo[CCCH2CHCHCCH2CH]* → cyclo[CCCH2CHCHCCHCH]* + H*", "values": "as above"}, {"step": "cyclo[CCCH2CHCHCCHCH]* → cyclo[CCCHCHCCHCHCH]* + H*", "values": "as above"}, {"step": "cyclo[CCCHCHCCHCHCH]* → CCHCHCHCCHCHC*", "values": "as above"}, {"step": "cyclo[C(CHCH3)CHCHCHCH]* → cyclo[C(CHCH2)CHCHCHCH]* + H*", "values": "as above"}, {"step": "cyclo[C(CHCH2)CHCHCHCH]* → cyclo[C(CHCH)CHCHCHCH]* + H*", "values": "as above"}, {"step": "cyclo[C(CHCH)CHCHCHCH]* → cyclo[C(CHC)CHCHCHCH]* + H*", "values": "as above"}, {"step": "CCHCHCHCCHCHC* → CHCHCHC* + CCHCHC*", "values": "as above"}, {"step": "cyclo[C(CHC)CHCHCHCH]* → CHCHCHC(CH)CHC*", "rev-vdW-DF2": [0.55, 1.17, 0.9, 3.0, 4.5], "r²SCAN+rVV10": [0.51, 1.19, 0.7, 2.8, 4.3], "optB88-vdW": [0.66, 1.26, -0.1, 2.2, 3.8], "RPBE": [0.67, 1.26, -0.1, 2.2, 3.8], "bonds_at_the_saddle": "C–C 1.99 Å", "log10_prefactor": 13.3}, {"step": "CHCHCHC(CH)CHC* → CCHCHC(CH)CHC* + H*", "rev-vdW-DF2": [-0.14, 0.44, 9.7, 10.4, 10.8], "r²SCAN+rVV10": [-0.21, 0.41, 10.0, 10.6, 11.0], "optB88-vdW": [-0.07, 0.51, 9.0, 9.8, 10.3], "RPBE": [-0.1, 0.49, 9.2, 9.9, 10.5], "bonds_at_the_saddle": "C–H 1.59 Å", "log10_prefactor": 14.2}, {"step": "CCHCHC(CH)CHC* → CCHCHC(C)CHC* + H*", "rev-vdW-DF2": [-0.15, 0.42, 10.3, 10.9, 11.3], "r²SCAN+rVV10": [-0.17, 0.44, 10.0, 10.7, 11.1], "optB88-vdW": [-0.15, 0.42, 10.2, 10.8, 11.3], "RPBE": [-0.29, 0.3, 11.5, 11.9, 12.2], "bonds_at_the_saddle": "C–H 1.59 Å", "log10_prefactor": 14.6}, {"step": "CHCHCHC* → CCHCHC* + H*", "values": "as above"}, {"step": "2 H* → H2*, with no saddle by assumption", "times": "7", "note": "Many starts of H2* fell apart as they relaxed on the learned potential PET-MAD, so the simulation lets it split and rejoin with no saddle, beside any path that has one. DFT didn't test that.", "reaction_energy_eV": {"rev-vdW-DF2": 0.57, "r²SCAN+rVV10": 0.62, "optB88-vdW": 0.53, "RPBE": 0.53}}, {"step": "H2* → H2(g)", "times": "7", "rev-vdW-DF2": [0.47, 0.47, 9.4, 10.2, 10.7], "r²SCAN+rVV10": [0.65, 0.65, 7.4, 8.6, 9.3], "optB88-vdW": [0.39, 0.39, 10.3, 10.9, 11.3], "RPBE": [0.22, 0.22, 12.0, 12.3, 12.6], "log10_prefactor": 14.3}, {"step": "Rh* → Rh(s)", "values": "as above"}]}, "by_thermodynamics": {"about": "Each reactant's most favourable overall reaction by itself or with the film, whatever its rate, among the calculated solids and this network's gases, by rev-vdW-DF2's free energy at 300 °C.", "Rh(EtCp)(cod)": {"reaction": "Rh(EtCp)(cod)(g) → Rh(s) + 39/4 C(s) + 21/4 CH4(g)", "electronic energy, and free energy at 200, 300 and 400 °C with each gas at 1 bar, in eV": {"rev-vdW-DF2": [-5.4, -8.44, -9.0, -9.54], "r²SCAN+rVV10": [-5.55, -8.59, -9.15, -9.69], "optB88-vdW": [-5.59, -8.63, -9.19, -9.73], "RPBE": [-4.87, -7.9, -8.46, -9.0]}, "agreement": "The functionals agree on the sign at 300 °C, where they differ by up to 0.73 eV, or 8% of its mean size."}, "O2": {"reaction": "Rh(s) + O2(g) → RhO2(s)", "electronic energy, and free energy at 200, 300 and 400 °C with each gas at 1 bar, in eV": {"rev-vdW-DF2": [-2.83, -1.84, -1.65, -1.45], "r²SCAN+rVV10": [-3.03, -2.04, -1.85, -1.66], "optB88-vdW": [-3.05, -2.07, -1.87, -1.68], "RPBE": [-1.83, -0.85, -0.65, -0.46]}, "agreement": "The functionals agree on the sign at 300 °C, where they differ by up to 1.22 eV, or 81% of its mean size."}}, "decomposition_in_the_gas": {"method": "Single points in Gaussian bases in our DFT code, on PBE0-D3(BJ) structures, for the single steps that a search with the learned potential OrbMol-v2 found likeliest. Saddles have transition-state theory's rates, and bonds that break without one a ceiling, from rejoining at every collision. The rates are for 10 Pa of the vapour in 100 Pa of N2, and are forward ones alone, so less is lost where the products rejoin. Surfaces, chains and routes of several steps aren't counted, and can be far faster. Against 5 measured rates of silanes' and aluminium alkyls' eliminations at high pressure, the rates were off by a mean factor of 18.1 in ωB97M-V, 19.8 in PBE0-D3(BJ) and 86.0 in r²SCAN-D4. As free-energy barriers, in ωB97M-V, 8 differences between them of over 0.2 eV (0.68 on average) were 29% off, and 100% had the right sign. So ωB97M-V missed our pass mark (tenfold, with differences under 50% off and 85% right in sign). No transition metal's rate was checked, nor the slowing at low pressure. These rates aren't in the simulation.", "Rh(EtCp)(cod)": {"fastest_at_400_°C": "Rh(EtCp)(cod) → Rh(EtCp) + cod", "doubts": ["A cyclic diene can pass its hydrogens to the metal and on to another ligand, or lose them as H2, in several steps, which the total lacks.", "Some of these results are doubtful; see the notes after them."], "log10 of a ceiling on the calculated channels' forward rate per second at 200, 300 and 400 °C": {"ωB97M-V": [-15.5, -9.0, -4.5], "PBE0-D3(BJ)": [-16.2, -10.0, -5.5], "r²SCAN-D4": [-12.9, -7.2, -3.3], "ωB97M(2)": [-18.1, -11.7, -7.0]}, "notes_on_the_results": {"doubts": ["The fastest channel, Rh(EtCp)(cod) → Rh(EtCp) + cod, needs a change of spin, so its real rate may be lower by many powers of ten.", "ωB97M-V's energy of Rh(EtCp)(cod) → Rh(EtCp) + cod is 54 kJ/mol below CCSD(T)'s 402 (both electronic), so the main value is unsure."]}}, "O2": {"fastest_at_400_°C": "O2 → 2 O", "log10 of a ceiling on the calculated channels' forward rate per second at 200, 300 and 400 °C": {"ωB97M-V": [-48.3, -38.7, -32.0], "PBE0-D3(BJ)": [-49.1, -39.4, -32.5], "r²SCAN-D4": [-51.4, -41.2, -34.1], "ωB97M(2)": [-47.9, -38.4, -31.7], "CCSD(T)": [-45.8, -36.6, -30.2]}}}}, "simulated_growth": {"about": "Simulated every 25 °C. Growth is the metal's atoms a nm² in the last cycle, and counts from 0.15. It's unlimited, as in chemical vapour deposition, if it's over 30 or if a dose of the precursor by itself still deposits over a quarter as much after 200 to 1,900 s of it, on the shared steps, which lack any traps or routes that this cycle's add. That deposit may then still be changing, by tenfold or more. What one reactant deposits otherwise is named at about that share, and etching is a net loss of the metal. Such rates assume an endless supply of gas. Self-limited growth needn't be saturated, since the cycle may clear the residues that stop a reactant by itself. A window is where growth is self-limited, the metal's share of the deposit is within 9 at.% of the film's, the precursor doesn't go on depositing with its residues, and no foreign solid is named. One is named only if it's favoured at the end of every dose (in unlimited growth, of the precursor's), among the elements and the incomplete set of compounds, nearly all binary, that were calculated. The face also has to hold over one atom a nm² of each of its foreign elements, even if only in whole ligands, so a solid may be favoured within a window too. Of several, the one that gains most for each of its atoms is named, though another may be more stable. All four functionals put every checked deposition from a halide, a carbonyl or RuO4 too far uphill, by about half of its enthalpy's mean size, so a lack of growth, or etching, may be false even where they agree.", "doubt": "Its outcome depends on steps whose tops weren't found. The precursor's carbon has no sink in the model's main runs, so any that stays shuts the face, and limits the growth by assumption. A lack of deposition by the precursor alone, or a window's upper end, is therefore no sign that it's stable. In the other limit, if its carbon can also become graphite with no barrier, which may be too easy, the precursor alone first goes on depositing at 325 °C in rev-vdW-DF2. Only bare C atoms and chains become graphite, so any other fragments can jam the face, and delay that by over 100 K. RhO2 leaves as fast as its vapour pressure in the model allows at 350 to 400 °C in RPBE. That rate is an upper bound, and the pressure can be several powers of ten off, so any etching, onset or end of growth there is unsure. At 200 °C in r²SCAN+rVV10 the cycles don't settle, but swing, and their mean is given. Such swings need the model's uniform layer, and may not be real. Up to 400 °C the film is etched as RhO2 in only some functionals (375 to 400 °C in RPBE), so that may be their error. At 375 °C that gas's vapour pressure is about 1e-17 Pa in rev-vdW-DF2, 1e-23 Pa in r²SCAN+rVV10, 1e-18 Pa in optB88-vdW and 1e-5 Pa in RPBE. Whether rev-vdW-DF2 has a window rests on which adsorbates are assumed to crowd each other.", "rev-vdW-DF2": {"outcomes": {"50 to 150 °C": "no growth of Rh, with solid C favoured", "175 °C": "self-limited growth, with solid C favoured", "200 to 650 °C": "self-limited growth"}, "°C": [100, 150, 200, 250, 300, 350, 400], "Rh in a cycle": [0, 0, 1.4, 1.4, 1.4, 1.4, 1.5], "Rh from the precursor alone, with no sink for its carbon": [0, 0, 0, 0, 0, 0, 0], "Rh from the precursor alone, if its residues can form solids, and its carbon graphite, with no barrier": [0, 0, 0, 0.0077, 0, 1.5, 2.5], "C left in broken ligands by its first dose": [17, 21, 21, 20, 20, 19, 19], "at_150_°C_where_the_cycles_give_no_growth": {"left_on_each_nm2": {"O*": 14, "RhO(cod)*": 2.4, "CCHC*": 0.066, "CCHCHC(C)CHC*": 0.055}}}, "r²SCAN+rVV10": {"outcomes": {"50 to 175 °C": "no growth of Rh, with solid C favoured", "200 °C": "self-limited growth, with solid C favoured", "225 to 650 °C": "self-limited growth"}, "°C": [100, 150, 200, 250, 300, 350, 400], "Rh in a cycle": [0, 0, 0.7, 1.4, 1.4, 1.3, 1.4], "Rh from the precursor alone, with no sink for its carbon": [0, 0, 0, 0, 0, 0, 0], "Rh from the precursor alone, if its residues can form solids, and its carbon graphite, with no barrier": [0, 0, 0, 0, 0, 1.1, 2.0], "where_the_layer_swings_from_cycle_to_cycle_so_that_the_last_ones'_mean_is_given": "200 °C", "C left in broken ligands by its first dose": [17, 22, 22, 21, 20, 20, 19], "at_175_°C_where_the_cycles_give_no_growth": {"left_on_each_nm2": {"O*": 14, "CCHC*": 4.0, "CCHCHC(C)CHC*": 0.55, "RhO(cod)*": 0.11}}}, "optB88-vdW": {"outcomes": {"50 to 125 °C": "no growth of Rh, with solid C favoured", "150 to 200 °C": "no growth of Rh, with solid RhO2 favoured", "225 to 650 °C": "self-limited growth"}, "°C": [100, 150, 200, 250, 300, 350, 400], "Rh in a cycle": [0, 0, 0, 1.4, 1.4, 1.5, 1.5], "Rh from the precursor alone, with no sink for its carbon": [0.017, 0, 0, 0, 0, 0, 0], "Rh from the precursor alone, if its residues can form solids, and its carbon graphite, with no barrier": [0.017, 0, 0, 0, 0, 1.3, 2.7], "C left in broken ligands by its first dose": [17, 19, 21, 20, 20, 19, 19], "at_200_°C_where_the_cycles_give_no_growth": {"left_on_each_nm2": {"O*": 14, "RhO(cod)*": 2.4, "CCHC*": 0.083}}}, "RPBE": {"outcomes": {"50 to 325 °C": "no growth of Rh, with solid RhO2 favoured", "350 °C": "no growth of Rh", "375 to 650 °C": "etching"}, "°C": [100, 150, 200, 250, 300, 350, 400], "Rh in a cycle": [0, 0, 0, 0, 0, -0.074, -1.5], "Rh from the precursor alone, with no sink for its carbon": [0, 0, 0, 0, 0, 0, 0], "Rh from the precursor alone, if its residues can form solids, and its carbon graphite, with no barrier": [0, 0, 0, 0, 0, 0, 0], "C left in broken ligands by its first dose": [0, 0, 0, 0, 0, 0, 0], "at_350_°C_where_the_cycles_give_no_growth": {"left_on_each_nm2": {"O*": 8.0}}}, "rev-vdW-DF2, if every adsorbate crowds every other": {"50 °C": "no growth of Rh, with solid C favoured", "75 °C": "no growth of Rh, with solid RhO2 favoured", "100 to 300 °C": "no growth of Rh, with solid C favoured", "325 °C": "no growth of Rh, with solid RhO2 favoured", "350 to 375 °C": "self-limited growth, with solid C favoured", "400 to 425 °C": "no growth of Rh, with solid RhO2 favoured", "450 to 650 °C": "self-limited growth"}}, "one_simulated_cycle": {"about": "Cycle 3 of rev-vdW-DF2's simulation at 300 °C, on each nm². Only the largest amounts are given.", "doses": [{"dose": "Rh(EtCp)(cod)", "gases_given_off_less_taken_up": {"H2O(g)": 5.1, "H2(g)": 4.7, "CO2(g)": 2.1, "Rh(EtCp)(cod)(g)": -1.4, "CO(g)": 0.58}, "left_after_its_purge": {"O*": 3.7, "CCHCHC*": 1.4, "CCHC*": 1.0, "CCHCHCHC*": 0.88, "CCHCHCHCCHC*": 0.3, "CCHCCHC*": 0.19}}, {"dose": "O2", "gases_given_off_less_taken_up": {"O2(g)": -24, "CO2(g)": 18, "H2O(g)": 3.8, "H2(g)": 0.53}, "left_after_its_purge": {"O*": 14}}]}, "simulated_window_up_to_400_°C": {"rev-vdW-DF2": "200 to 400 °C", "r²SCAN+rVV10": "225 to 400 °C", "optB88-vdW": "225 to 400 °C", "RPBE": "none", "agreement": "The functionals disagree on whether there is one.", "rev-vdW-DF2, if every adsorbate crowds every other": "none", "rev-vdW-DF2, if the steps whose tops weren't found have no barrier": "175 to 400 °C", "what the precursor's own deposition leaves of each window if its carbon can also become graphite with no barrier": {"rev-vdW-DF2": "200 to 300 °C", "r²SCAN+rVV10": "225 to 325 °C", "optB88-vdW": "225 to 325 °C"}, "caveat": "Within rev-vdW-DF2's window, a long dose of the precursor by itself favours solid C. It might go on decomposing on that solid, which the model can't show, so a real window may end far lower.", "solids_within_a_cycle": "At 300 °C rev-vdW-DF2 favours solid C after Rh(EtCp)(cod), by 0.74 eV an atom; and RhO2 after O2, by 0.40 eV an atom. The model keeps such atoms on top, for another dose to remove, so a real film may be less pure, or that solid.", "self-limited growth, without the window's other conditions": {"rev-vdW-DF2": "175 to 400 °C", "r²SCAN+rVV10": "200 to 400 °C", "optB88-vdW": "225 to 400 °C", "RPBE": "none"}}}